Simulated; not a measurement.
{"formula": "C16H18N2O3S", "space_group": "P-1", "property": "band gap", "method": {"name": "HSE06, without phonons or spin–orbit coupling, but for the values that name the coupling", "program": "dft", "known_error": ""}, "notes": ["HSE06's band edges were sought on its k-mesh, at points where the ground state's bands lie at or near their edges, and where its own levels pointed to a narrower gap. So a place that symmetry doesn't fix is usually taken from those bands, and is only rough.", "Coordinates of k are in the reciprocal axes of the conventional cell."], "structure": {"cell": {"a": 7.263, "b": 9.021, "c": 12.18, "alpha": 81.43, "beta": 72.8, "gamma": 74.11}, "sites": [["C", "2i", 0.0748, 0.0563, 0.1424], ["C", "2i", 0.1023, 0.9125, 0.2025], ["C", "2i", 0.1744, 0.0735, 0.0265], ["C", "2i", 0.2205, 0.5207, 0.8833], ["C", "2i", 0.2139, 0.3361, 0.3634], ["C", "2i", 0.2321, 0.7849, 0.1453], ["C", "2i", 0.2401, 0.4178, 0.6033], ["C", "2i", 0.2414, 0.4068, 0.7992], ["C", "2i", 0.2447, 0.479, 0.3926], ["C", "2i", 0.2531, 0.517, 0.4968], ["C", "2i", 0.2641, 0.6256, 0.2004], ["C", "2i", 0.274, 0.6731, 0.4769], ["C", "2i", 0.2904, 0.966, 0.4816], ["C", "2i", 0.3012, 0.947, 0.9672], ["C", "2i", 0.3289, 0.8028, 0.028], ["C", "2i", 0.4019, 0.9651, 0.8411], ["H", "2i", 0.0269, 0.8451, 0.8135], ["H", "2i", 0.0221, 0.8984, 0.292], ["H", "2i", 0.0762, 0.6036, 0.8961], ["H", "2i", 0.1146, 0.3547, 0.8213], ["H", "2i", 0.1161, 0.3605, 0.3068], ["H", "2i", 0.1492, 0.1864, 0.9802], ["H", "2i", 0.1526, 0.2729, 0.4427], ["H", "2i", 0.1617, 1.0016, 0.4467], ["H", "2i", 0.2331, 0.4619, 0.9667], ["H", "2i", 0.2883, 0.0535, 0.5349], ["H", "2i", 0.3372, 0.5833, 0.8519], ["H", "2i", 0.3206, 0.0663, 0.799], ["H", "2i", 0.3549, 0.2633, 0.3181], ["H", "2i", 0.3765, 0.3136, 0.7913], ["H", "2i", 0.4256, 0.9479, 0.4108], ["H", "2i", 0.4264, 0.7018, 0.9847], ["H", "2i", 0.4112, 0.8637, 0.7989], ["H", "2i", 0.4466, 1.0228, 0.1735], ["O", "2i", 0.2184, 0.2864, 0.6175], ["O", "2i", 0.2528, 0.4917, 0.6877], ["O", "2i", 0.2935, 0.5116, 0.1495], ["N", "2i", 0.2621, 0.6074, 0.3182], ["N", "2i", 0.281, 0.7263, 0.3693], ["S", "2i", 0.2824, 0.7915, 0.5746]], "relaxed_in": "r²SCAN+rVV10", "starting_structure": "a measured one from the Crystallography Open Database"}, "values": {"band_gap_eV": 3.47, "gap_type": "indirect, but nearly direct", "valence_top_at": "zone-boundary point k = (0, 0, 0.5)", "conduction_bottom_at": "near k = (0.33, −0.07, 0.27)", "least_direct_gap_eV": 3.5, "least_direct_gap_at": "near k = (0.19, 0.04, 0.32)", "band_gap_with_spin_orbit_eV": 3.47}, "ground_state": {"method": "r²SCAN+rVV10", "program": "dft", "energy_above_hull_meV_per_atom": 193, "band_gap_eV": 2.64, "magnetic_order": "none"}, "notes_on_the_results": {"notes": ["Spin–orbit coupling doesn't change the gap in r²SCAN on this structure, and so is taken not to change HSE06's.", "The remaining notes are on the crystal's structure and ground state.", "Its volume ends 8% smaller than in the measured structure from which it began. The calculation leaves out thermal and zero-point expansion."]}, "run_times": {"this_property": ["HSE06 single point with band energies (80 atoms, 12 k-points, bands at 8 k-points): 71 s on 32 vCPUs (Intel Xeon).", "r²SCAN single point, 2 runs (80 atoms): 16 s (18 k-points) and 36 s (60 k-points) on 16 vCPUs (Intel Xeon).", "r²SCAN single point with band energies, 2 runs (80 atoms, 18 k-points): 39 s (bands at 53 k-points) and 99 s (bands at 96 k-points) on 16 vCPUs (Intel Xeon).", "r²SCAN+SOC single point with band energies (80 atoms, 18 k-points, with a search for the band edges over many further k-points): 80 s on 16 vCPUs (Intel Xeon).", "Together these used 1.8 vCPU-hours.", "Of these, the runs added for a study of the band edges with spin–orbit coupling (methods run: r²SCAN, r²SCAN+SOC) used 72 vCPU-minutes.", "A calculation may also rest on runs that weren't added for it."]}}